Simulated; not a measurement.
{"formula": "Sc3Hf", "space_group": "Imm2", "property": "magnetic ground state among collinear orders", "method": {"name": "r²SCAN", "program": "dft", "known_error": "On metals with no moment on V to Ni or in an f shell in our tests, it told rightly whether a magnet has a net moment or is an antiferromagnet in 4 of 7, gave moments to 7 of 18 that have no magnetic order, and made weak magnets' moments several times too large. Its competing phases and elements may have used any of our builds. Put on one zero, their energies agreed within 0.13 meV per atom in nine of ten, but about one magnetic run in fifty ended in another state."}, "notes": ["The moments are spins alone, and a site's is that within a sphere whose radius is about 0.4 of its atom's shortest bond.", "A label such as Sc1 counts that element's sites, in the structure's order.", "The values with spin–orbit coupling rest on a further run, with no atom moved and the spins started along c. All the others leave it out."], "caution": "Some of these results are doubtful; see the notes after them.", "structure": {"cell": {"a": 3.26, "b": 10.323, "c": 5.694}, "sites": [["Sc", "2a", 0, 0, 0], ["Sc", "4d", 0, 0.2454, 0.3288], ["Hf", "2b", 0, 0.5, 0.9959]], "relaxed_in": "r²SCAN", "starting_structure": "a calculated one from the Alexandria database"}, "values": {"magnetic_order": "ferromagnetic", "kind_of_order_is_decided_in_this_method": true, "net_moment_μB_per_formula_unit": 1.32, "magnetisation_T": 0.16, "site_moments_μB": {"Sc1": 0.26, "Sc2": 0.23, "Hf": 0.08}, "spin_polarisation_at_fermi_level_percent": -8, "with_spin_orbit": {"sizes_of_spin_moments_μB": {"Sc": 0.23}, "net_spin_moment_μB_per_formula_unit": 1.26}, "without_it_on_the_same_k_points": {"sizes_of_spin_moments_μB": {"Sc": 0.24}, "net_spin_moment_μB_per_formula_unit": 1.33}, "list_of_orders": [{"order": "parallel spins", "energy_meV_per_magnetic_atom": 0}, {"order": "no moments", "energy_meV_per_magnetic_atom": 13.2}]}, "ground_state": {"method": "r²SCAN", "program": "dft", "energy_above_hull_meV_per_atom": 38}, "notes_on_the_results": {"notes": ["By their coarse meshes of k-points, the list's energies can be several meV off.", "The polarisation is averaged over about 0.1 eV, and is negative since it favours the minority spin.", "DFT often gives a metal weak moments that the real one lacks, so this one's may not be real.", "This is the lowest state found from seven collinear starts. The list's distances and energies, per Sc, are from rougher runs with fewer k-points, on the structure relaxed from parallel spins. With the two compared states relaxed and with the full k-points, the best other state lies 11.3 meV per Sc higher."]}}